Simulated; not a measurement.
{"formula": "VSbSe", "space_group": "C2/m", "property": "magnetic ordering temperature, exchange couplings and magnons", "method": {"name": "r²SCAN linear response, with a classical Monte Carlo", "program": "The DFT code and UppASD 6.0.2"}, "notes": ["The spins are turned slightly, with all the electrons free to relax, and the energy is mapped on E = −Σ J e·e over pairs of unit vectors, so a positive J favours parallel spins.", "The Curie–Weiss temperature is much rougher than an ordering temperature, and can have the wrong sign where couplings compete.", "A coupling's neighbours are the number of such pairs that an atom of its first site has, on average.", "The values leave out spin–orbit coupling.", "The remaining notes are on the crystal's structure and ground state.", "r²SCAN+rVV10 can give a metal moments that are too large, or that the real one lacks, and can choose the wrong order."], "caution": "Some of these results are doubtful; see the notes after them.", "structure": {"cell": {"a": 14.405, "b": 3.371, "c": 6.92, "beta": 122.98}, "sites": [["V", "4i", 0.2396, 0, 0.3075], ["Sb", "4i", 0.1507, 0, 0.8289], ["Se", "4i", 0.3886, 0, 0.7124]], "relaxed_in": "r²SCAN+rVV10", "starting_structure": "a calculated one from the Alexandria database"}, "values": {"neel_temperature_K": 192, "mean_field_temperature_K": 394, "curie_weiss_temperature_K": 143, "model_keeps_the_order": true, "magnon_bandwidth_meV": 325, "fastest_magnon_speed_km_per_s": 40, "slowest_magnon_speed_km_per_s": 13, "mean_spins_with_what_they_induce_μB": {"V": 1.56}, "chief_couplings": [{"pair": "V–V", "distance_Å": 3.03, "neighbours": 2, "spins": "parallel", "J_meV": 48.0}, {"pair": "V–V", "distance_Å": 3.37, "neighbours": 2, "spins": "parallel", "J_meV": -19.6}, {"pair": "V–V", "distance_Å": 4.74, "neighbours": 2, "spins": "opposed", "J_meV": -4.3}, {"pair": "V–V", "distance_Å": 5.65, "neighbours": 2, "spins": "parallel", "J_meV": 5.9}, {"pair": "V–V", "distance_Å": 5.81, "neighbours": 1, "spins": "parallel", "J_meV": 4.3}, {"pair": "V–V", "distance_Å": 6.72, "neighbours": 2, "spins": "opposed", "J_meV": -5.4}, {"pair": "V–V", "distance_Å": 6.72, "neighbours": 2, "spins": "parallel", "J_meV": -1.9}, {"pair": "V–V", "distance_Å": 6.92, "neighbours": 2, "spins": "opposed", "J_meV": -10.9}]}, "ground_state": {"method": "r²SCAN+rVV10", "program": "dft", "energy_above_hull_meV_per_atom": 211, "magnetic_order": "antiferromagnetic"}, "notes_on_the_results": {"notes": ["In this calculation it is a metal.", "All of one atom's couplings add up to: V +102 meV. In such a sum each counts as positive where it favours this order. The model fades them out between 12 and 24 Å, and each sum is of the faded ones, though the chief couplings are given whole. In the model, parallel spins lie 32 meV per spin above this order, with the structure held.", "In the model this order is stable against every small turn, so no spiral, canting or other order lies lower.", "Couplings that oppose this order cancel 46% of those that favour it. The Monte Carlo's figure is sensitive to errors in that share.", "The magnons are from linear spin-wave theory without anisotropy. The higher magnons would be broadened by the electrons' spin flips.", "The response is on a k-mesh of 400 points, with a smearing of 0.1 eV.", "A metal's distant couplings converge slowly. In our test on 142 metals of up to 16 atoms, by the force theorem, a k-mesh 1.5 times as fine, with the couplings faded out by 36 Å, changed the mean-field temperature by a median 1%. It changed those stiffnesses and magnon speeds that we would give as values by a median 3%, and one in ten by over 14%, and it reversed the order's stability against small turns in 9 of the metals."]}, "run_times": {"this_property": ["r²SCAN single point (12 atoms, 64 k-points, spin-polarised, light settings): 16 s on 4 vCPUs (AMD EPYC).", "r²SCAN single point with exchange couplings (12 atoms, 400 k-points, spin-polarised): 11 min on 16 vCPUs (Intel Xeon).", "UppASD, classical Heisenberg Monte Carlo temperature scan with the model's ground state and spin waves (4 spins and 1,594 couplings per cell, supercells of some thousands of spins): 5.9 min on 2 vCPUs (AMD EPYC).", "Together these used 3.1 vCPU-hours."]}}